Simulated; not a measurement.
{"formula": "Zr(HPO3)2", "space_group": "P-3m1", "property": "band gap", "method": {"name": "HSE06, without phonons or spin–orbit coupling, but for the values that name the coupling", "program": "dft"}, "caution": "The crystal's structure or ground state is in some doubt; see the notes after the results.", "structure": {"cell": {"a": 5.466, "c": 5.241}, "sites": [["Zr", "1a", 0, 0, 0], ["H", "2d", "1/3", "2/3", 0.4232], ["P", "2d", "1/3", "2/3", 0.6895], ["O", "6i", 0.1796, 0.8204, 0.7746]], "relaxed_in": "r²SCAN+rVV10", "starting_structure": "a measured one from the Crystallography Open Database"}, "values": {"band_gap_eV": 6.05, "gap_type": "direct", "valence_top_at": "Γ", "conduction_bottom_at": "Γ", "least_direct_gap_eV": 6.05, "band_gap_with_spin_orbit_eV": 6.04}, "ground_state": {"method": "r²SCAN+rVV10", "program": "dft", "energy_above_hull_meV_per_atom": 0, "band_gap_eV": 4.85, "magnetic_order": "none"}, "notes_on_the_results": {"notes": ["The gap with spin–orbit coupling is HSE06's, less the 0.01 eV that the coupling takes from the gap in r²SCAN on this structure.", "The remaining notes are on the crystal's structure and ground state.", "Its cell's c ends 6% shorter than in the measured structure from which it began. The calculation leaves out thermal and zero-point expansion."], "on_the_method": {"known_error": "In our tests on 19 crystals other than halides to which it gave over 6 eV, HSE06 missed the measured gap, mostly an edge of absorption, by 0.65 eV on average, and was usually too narrow."}}, "run_times": {"this_property": ["HSE06 single point with band energies (11 atoms, 48 k-points, bands at 1 k-point): 10 s on 16 vCPUs (AMD EPYC).", "r²SCAN single point, 2 runs (11 atoms): 7 s (5×5×5 k-mesh) and 10 s (336 k-points) on 4 vCPUs (AMD EPYC).", "r²SCAN single point with band energies, 2 runs (11 atoms, 5×5×5 k-mesh): 6 s (bands at 3 k-points) and 11 s (bands at 74 k-points) on 4 vCPUs (AMD EPYC).", "r²SCAN+SOC single point with band energies (11 atoms, 5×5×5 k-mesh, with a search for the band edges over many further k-points): 6 s on 16 vCPUs (AMD EPYC).", "Together these used 6.5 vCPU-minutes.", "Of these, the runs added for a study of the band edges with spin–orbit coupling (methods run: r²SCAN, r²SCAN+SOC) used 3.9 vCPU-minutes.", "A calculation may also rest on runs that weren't added for it."]}}